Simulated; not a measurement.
{"formula": "SrSnO3", "space_group": "I4/mcm", "property": "point defect", "of": {"defect": "La on Sr's site"}, "method": {"name": "HSE06 supercell at one k-point, with the atoms held where r²SCAN left them after a search in PBEsol, and corrected for its size", "program": "VASP 6.6.1, with our DFT code for the band gap and the permittivities, and pydefect 0.10.1 for the correction", "known_error": "Twenty donors' levels were 0.13 eV from measured ones on average, but the eight deeper than 0.1 eV were 0.3 off and the worst 1.2."}, "notes": ["Charges from +1 to −1 were calculated, in a supercell of 60 atoms whose images lie 9.9 Å apart. There, at one mean-value k-point, away from Γ, VASP relaxed eight defect structures with PBEsol, and then, with r²SCAN, the best at each charge that the defect held. A relaxation stops, often at its first step in the second functional, once it is predicted to gain under 4 meV more in the first or 8 meV in the second, and that gain is counted. One that runs out of steps may have up to 50 meV left. The size correction (after Kumagai and Oba) uses a static permittivity of 15.2 to 18.8 by axis.", "Only the nearest neighbours are listed, so longer bonds may be left out.", "The remaining notes are on the crystal's structure and ground state.", "A real form can lie above another if it is made at high pressure or temperature. DFT can also misrank two forms, as r²SCAN puts rutile above anatase, and hcp Co above bcc.", "The gap in r²SCAN is typically 20 to 30% too narrow, by our tests."], "caution": "Some of these results are doubtful; see the notes after them.", "values": {"host_band_gap_eV": 3.48, "stable_charges": [1, 0], "transition_levels": [{"charges": "+1/0", "above_valence_band_eV": 3.47, "below_conduction_band_eV": 0.01, "kind": "shallow donor"}]}, "structure": {"cell": {"a": 5.675, "c": 8.225}, "sites": [["Sr", "4b", 0, 0.5, 0.25], ["Sn", "4c", 0, 0, 0], ["O", "4a", 0, 0, 0.25], ["O", "8h", 0.1979, 0.6979, 0]], "relaxed_in": "r²SCAN", "starting_structure": "a calculated one from the Materials Project"}, "ground_state": {"method": "r²SCAN", "program": "our DFT code", "energy_above_hull_meV_per_atom": 7, "magnetic_order": "none"}, "notes_on_the_results": {"notes": ["VASP then ran HSE06 on two of the defect's structures and on the perfect cell, with the atoms held. Those are the states that were stable in r²SCAN or might become so, and the hybrid hasn't tested any other charge. The valence-band top is the perfect cell's highest level, moved by r²SCAN's step from its k-point to the true top, and the gap of 3.5 eV is HSE06's by our DFT code. These values leave out spin–orbit coupling, which hardly changes the ground state's gap.", "As the Fermi level rises through the gap, the defect's charge goes from +1 to 0. (+1/0) is shallow: no deeper state of its electron was found, and a hydrogen-like model with a calculated band mass of 0.31 free-electron masses binds it by roughly 0.014 eV. No negative state was found to be stable in the gap.", "Counting from the valence-band top, the study from r²SCAN's energies, in the same gap, has (+1/0) shallow, about 0.014 eV from the conduction-band bottom by a hydrogen-like model.", "At a charge of +1, it has 9 O at 2.44 to 2.99 Å, where Sr had 8 O at 2.60 to 2.84 Å.", "In HSE06 some of the charge is in a band at a charge of 0, so that state is left out.", "Where La has a partly filled d or f shell, its levels are less sure, since its structures and spins are r²SCAN's, and a hybrid too can misplace such a shell. At a charge of −1 the extra electrons spread widely from each of the search's usual starting structures that settled in PBEsol, whose conduction band lies too low. So four distorted starting structures were relaxed again at a k-point where that band lies 1.05 eV higher. None gave a settled structure with those electrons localised in the gap. A DX centre isn't ruled out.", "These further numbers aren't settled. A state at a charge of 0 isn't counted, since some of the charge is in a band. If it is counted, then by HSE06's own states, at +1 and 0, (+1/0) lies 0.75 eV inside the conduction band. The energy of so spread an electron depends on the cell. At its one k-point, the perfect crystal's lowest empty level lies 1.03 eV above the conduction-band bottom, and the electron gains up to 0.16 eV by exchange with itself.", "A shallow level's depth isn't the hybrid's own, since the model takes its mass and permittivity from the study in r²SCAN. HSE06 often makes so wide a gap too narrow, by a few tenths of an eV or, in the widest, by over 2 eV, so levels may lie further from one edge or both than is given, and one just inside the true gap may be missed.", "The remaining notes are on the crystal's structure and ground state.", "The crystal lies 7 meV per atom above another structure of this formula, a measured one (COD 9014162) in space group Pnma."]}, "run_times": {"this_property": ["Our DFT code, HSE06 single point with band energies (10 atoms, 75 k-points, bands at 3 k-points): 27 s on 16 vCPUs (AMD EPYC).", "Our DFT code, r²SCAN single point with band energies (10 atoms, 5×5×5 k-mesh, bands at 4 k-points): 6 s on 4 vCPUs (AMD EPYC).", "Our DFT code, r²SCAN DFPT Γ-point phonons, permittivity and Born charges with their ground state (10 atoms, 5×5×5 k-mesh, further k-points of its own for the field's response): 19 s on 16 vCPUs (AMD EPYC).", "pydefect, finite-size charge corrections, 8 runs: 2 to 3 s each on 4 vCPUs, summing to 22 s.", "Its runs, timed or not, include those on the perfect crystal, and the semilocal search for the defect's structures."]}}